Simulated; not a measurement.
{"material": "amorphous Sn₆₆Zn₂₇Hf₇ oxide", "family": "amorphous oxide semiconductors", "design": {"base": "Sn", "second": "Zn", "second_percent": 27, "third": "Hf", "third_percent": 7, "fourth": null, "fourth_percent": 0}, "nominal_atomic_percent": {"Hf": 2.56, "O": 63.37, "Sn": 24.18, "Zn": 9.89}, "method": "One cell of this glass, which learned potentials quenched from the melt and DFT then relaxed. One cell's values scatter about the glass's. Springs kept the hot anions from pairing. So fast a quench leaves more disorder than a real glass has, and the composition may really crystallise or unmix. VASP then calculated the cells in r²SCAN+rVV10 at one k-point, without spin. A cell counts as relaxed if no force is over 0.15 eV/Å. A learned potential proposes how the ions follow a strain or a field, and directions in which it slides are pinned. That can leave one cell's modulus a fifth too high. The moduli are Voigt's averages, an upper bound. Neighbours are counted within 1.32 times the cation's usual distance to its three nearest anions, and their means are over the cations. The mean bond length averages each kind of bond's median. The formation energy is from the elements' crystals and molecules, whose runs had their own cutoff and k-meshes, with no correction. The electrons' responses are plain r²SCAN's. ε∞ is from our DFT code, by perturbation theory on a 3×3×3 mesh, with the cells as VASP had relaxed them. The ions' part of κ is VASP's, with Born charges from a finite field at one k-point. The spectrum is VASP's, of independent electrons on a 3×3×3 mesh, with the empty bands raised by HSE06's shift. Tauc's line is fitted where α is 30,000 to 200,000 per cm, and no gap is given where it ends well below the cells' lowest transitions. The index is at 633 nm, from our DFT code's ε∞, with that spectrum's dispersion.", "check_against_measurements": {"summary": "Against measurements on dense films and bulk glasses of oxides and oxynitrides, this method's mean error, and its root-mean-square error in a change, were: density 1% low and 5% (45 cases); Young's modulus 18% low and 21% (29 cases); index 1% high and 3% (34 cases); dielectric constant κ 3% low and 37% (76 cases); Tauc gap 13% low and 23% (31 cases, and 1 with no value). Over amorphous materials of all sorts, they were 1% high and 2% for 50 bond lengths, and 1% high and 13% for 53 coordination numbers. No formation energy or thermal conductivity was compared. Those cases had ε∞ from VASP's finite field at one k-point, so the index and κ with our DFT code's ε∞ haven't been compared with measurements.", "properties": {"density": {"bar": "met", "least_change_taken_as_resolved": "12%"}, "Young's modulus": {"bar": "missed, with an error in a change of 21% (23% among films), against a bar of 11% and 64% for predicting no change", "least_change_taken_as_resolved": "26%"}, "refractive index": {"bar": "missed, with an error in a change of 4.1% among films, against a bar of 3.5% and 19% for predicting no change", "least_change_taken_as_resolved": "7%"}, "dielectric constant κ": {"bar": "missed, with an error in a change of 37% (45% among films), against a bar of 15% and 90% for predicting no change", "least_change_taken_as_resolved": "57%"}, "mean bond length": {"bar": "missed, with an error in a change of 2.7% among films, against a bar of 2% and 22% for predicting no change", "least_change_taken_as_resolved": "4%"}, "mean coordination number": {"bar": "missed, with an error in a change of 13% (15% among films), against a bar of 10% and 69% for predicting no change", "least_change_taken_as_resolved": "17%"}}}, "atoms_in_the_cell": {"Hf": 3, "O": 64, "Sn": 24, "Zn": 10}, "density_g_per_cm3": 6.714, "youngs_modulus_gpa": 147.663, "mean_coordination": 5.622, "mean_bond_length_angstrom": 2.061, "formation_energy_ev_per_atom": -1.904, "static_dielectric_constant": 16.009, "refractive_index": 2.115, "bulk_modulus_gpa": 133.527, "shear_modulus_gpa": 56.116, "electronic_dielectric_constant": 4.279, "hse06_gap_between_levels_at_gamma_ev": 2.597, "failures": [], "structure_from_the_learned_potential": {"cubic_cell_side_angstrom": 10.791, "positions_angstrom": {"Hf": [[2.517, 9.175, 5.04], [10.423, 7.651, 4.842], [2.93, 0.636, 0.789]], "O": [[6.092, 5.437, 7.169], [8.428, 7.637, 0.764], [8.429, 6.569, 4.818], [7.641, 7.801, 8.467], [6.054, 8.06, 6.284], [9.103, 3.139, 2.749], [10.119, 0.864, 3.112], [8.613, 10.295, 8.929], [6.93, 1.409, 9.498], [1.491, 1.949, 0.658], [3.279, 6.953, 1.552], [5.468, 6.505, 10.553], [4.33, 2.947, 4.581], [10.069, 8.159, 9.571], [8.926, 8.691, 6.139], [6.419, 0.998, 3.587], [7.091, 9.187, 3.906], [9.528, 8.584, 3.242], [0.168, 5.466, 9.034], [7.941, 10.533, 1.268], [5.647, 3.802, 9.488], [6.197, 9.348, 10.347], [2.082, 10.773, 2.698], [3.528, 2.425, 7.515], [3.395, 5.664, 8.013], [9.857, 3.631, 5.449], [4.831, 10.732, 8.444], [6.88, 10.581, 6.891], [0.009, 9.937, 0.784], [1.813, 8.122, 8.904], [2.548, 10.151, 6.868], [2.568, 5.362, 3.552], [2.256, 0.509, 9.44], [0.687, 2.669, 8.247], [10.662, 5.802, 3.84], [5.259, 4.685, 2.206], [6.324, 2.537, 7.119], [3.811, 0.033, 4.685], [0.51, 9.637, 4.932], [4.544, 1.384, 10.64], [2.703, 7.507, 6.187], [4.918, 10.11, 1.67], [4.131, 8.333, 4.01], [8.021, 5.7, 2.428], [1.311, 7.979, 3.462], [9.706, 2.018, 0.252], [0.162, 0.116, 7.987], [4.549, 8.129, 8.414], [1.473, 1.626, 5.503], [1.258, 2.98, 3.373], [6.821, 2.257, 1.321], [3.88, 1.837, 2.289], [8.777, 2.961, 8.41], [4.817, 5.688, 5.062], [8.185, 4.926, 10.461], [0.123, 7.569, 6.848], [5.859, 7.436, 2.228], [0.222, 4.76, 1.187], [1.049, 4.985, 6.539], [0.389, 7.222, 0.888], [8.981, 0.923, 5.943], [3.145, 9.344, 0.026], [8.692, 5.375, 7.41], [6.936, 3.752, 4.379]], "Sn": [[6.242, 0.444, 0.424], [3.168, 9.601, 8.699], [10.028, 9.183, 7.801], [7.814, 7.663, 2.745], [1.543, 6.475, 7.792], [8.784, 4.647, 3.998], [0.256, 9.908, 2.825], [2.757, 1.684, 3.956], [4.347, 6.288, 3.184], [5.605, 2.82, 2.899], [4.752, 8.161, 0.607], [9.846, 6.096, 10.656], [6.281, 9.246, 8.242], [5.576, 3.894, 5.851], [1.331, 6.224, 2.28], [0.035, 2.791, 1.751], [7.717, 6.95, 6.685], [5.317, 10.025, 3.638], [10.261, 4.085, 7.485], [5.03, 2.01, 8.717], [8.952, 9.401, 10.756], [1.876, 1.265, 7.43], [4.523, 6.845, 6.742], [8.008, 1.27, 7.661]], "Zn": [[1.202, 4.44, 4.721], [0.257, 1.462, 9.77], [7.967, 10.211, 5.289], [1.178, 8.604, 10.657], [4.535, 5.318, 9.463], [6.644, 5.449, 0.942], [8.081, 2.89, 10.593], [10.361, 1.749, 4.91], [7.306, 4.503, 8.59], [8.229, 1.262, 2.637]]}}, "structure_relaxed_by_dft": {"cubic_cell_side_angstrom": 10.778, "positions_angstrom": {"Hf": [[2.504, 9.172, 5.034], [10.4, 7.633, 4.837], [2.931, 0.628, 0.79]], "O": [[6.082, 5.423, 7.168], [8.419, 7.633, 0.757], [8.42, 6.565, 4.809], [7.617, 7.782, 8.461], [6.039, 8.045, 6.261], [9.084, 3.135, 2.741], [10.108, 0.866, 3.109], [8.588, 10.279, 8.898], [6.928, 1.393, 9.49], [1.484, 1.936, 0.656], [3.269, 6.954, 1.549], [5.461, 6.494, 10.544], [4.315, 2.935, 4.581], [10.062, 8.159, 9.545], [8.913, 8.675, 6.133], [6.413, 0.997, 3.591], [7.083, 9.172, 3.894], [9.516, 8.572, 3.232], [0.165, 5.469, 9.021], [7.929, 10.51, 1.276], [5.652, 3.793, 9.497], [6.191, 9.338, 10.334], [2.081, 10.747, 2.695], [3.535, 2.446, 7.513], [3.388, 5.643, 7.998], [9.838, 3.62, 5.445], [4.826, 10.724, 8.42], [6.871, 10.564, 6.861], [0.002, 9.934, 0.78], [1.827, 8.1, 8.898], [2.534, 10.144, 6.862], [2.57, 5.338, 3.537], [2.263, 0.51, 9.428], [0.691, 2.679, 8.254], [10.644, 5.793, 3.83], [5.254, 4.684, 2.211], [6.318, 2.521, 7.107], [3.803, 0.038, 4.688], [0.494, 9.636, 4.929], [4.536, 1.376, 10.624], [2.704, 7.504, 6.178], [4.907, 10.101, 1.676], [4.12, 8.321, 4.009], [8.024, 5.692, 2.414], [1.309, 7.96, 3.478], [9.68, 2.001, 0.251], [0.161, 0.132, 8.01], [4.553, 8.117, 8.404], [1.478, 1.638, 5.508], [1.256, 2.969, 3.364], [6.804, 2.256, 1.321], [3.877, 1.834, 2.283], [8.764, 2.959, 8.397], [4.796, 5.671, 5.063], [8.178, 4.917, 10.438], [0.142, 7.572, 6.827], [5.848, 7.436, 2.233], [0.219, 4.755, 1.177], [1.049, 4.977, 6.527], [0.389, 7.224, 0.89], [8.993, 0.91, 5.944], [3.144, 9.34, 0.026], [8.696, 5.382, 7.397], [6.917, 3.758, 4.388]], "Sn": [[6.234, 0.442, 0.432], [3.169, 9.587, 8.683], [10.028, 9.183, 7.78], [7.805, 7.651, 2.733], [1.546, 6.462, 7.779], [8.769, 4.637, 3.993], [0.248, 9.897, 2.82], [2.752, 1.684, 3.951], [4.337, 6.284, 3.184], [5.598, 2.82, 2.898], [4.75, 8.15, 0.605], [9.835, 6.091, 10.645], [6.277, 9.243, 8.229], [5.546, 3.876, 5.857], [1.328, 6.218, 2.28], [0.028, 2.785, 1.739], [7.704, 6.946, 6.675], [5.31, 10.012, 3.644], [10.249, 4.079, 7.471], [5.033, 2.008, 8.714], [8.936, 9.396, 10.73], [1.88, 1.281, 7.436], [4.518, 6.833, 6.737], [7.996, 1.265, 7.644]], "Zn": [[1.207, 4.427, 4.714], [0.247, 1.44, 9.763], [7.971, 10.206, 5.256], [1.181, 8.604, 10.641], [4.531, 5.308, 9.453], [6.642, 5.425, 0.934], [8.062, 2.882, 10.569], [10.358, 1.746, 4.9], [7.303, 4.513, 8.582], [8.221, 1.261, 2.636]]}}, "run_times": ["r²SCAN response to a field in our DFT code, 4 runs (101 atoms): 32 to 35 s each on one H100."]}